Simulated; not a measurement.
{"formula": "NiIrCuGe", "space_group": "F-43m", "property": "relaxed structure and formation energy", "method": {"name": "r²SCAN", "program": "dft", "known_error": "On alloys and other crystals with few anions or none in our tests, it missed measured formation enthalpies by 0.05 eV per atom and volumes by 1.5% on average. Its competing phases and elements may have used any of our builds. Put on one zero, their energies agreed within 0.13 meV per atom in nine of ten, but about one magnetic run in fifty ended in another state."}, "notes": ["A learned potential took the relaxation's first steps, and DFT finished it. No distortion of lower symmetry was looked for, except any that an order of spins or orbitals brings, so the crystal may be unstable against one.", "The values with spin–orbit coupling rest on a further run, with no atom moved. All the others leave it out.", "The hull is built from a list of measured and predicted phases of these elements, in the same method. Most of those were relaxed by a learned potential and then loosely by DFT, which in a few left the potential's cell as it was.", "In our tests the cohesive energies of 22 transition metals missed by 0.4 eV per atom on average, and a compound carries its elements' errors in proportion.", "The states at the Fermi level are averaged over about 0.1 eV.", "Our list of phases has no other structure of this formula, so none was compared."], "values": {"formation_energy_eV_per_atom": -0.117, "energy_above_hull_meV_per_atom": 76, "cohesive_energy_eV_per_atom": 5.0, "band_gap_eV": 0.0, "states_at_fermi_level_per_eV_per_atom": 0.51, "unenhanced_sommerfeld_coefficient_mJ_per_K2_per_mol_of_atoms": 1.2, "density_g_per_cm3": 12.84, "volume_Å3_per_atom": 12.52, "magnetic_order": "none", "formation_energy_with_spin_orbit_eV_per_atom": -0.111, "band_gap_with_spin_orbit_eV": 0.0, "states_at_fermi_level_with_spin_orbit_per_eV_per_atom": 0.51, "dimensions_of_bonding": 3, "is_polar": false, "nearest_neighbours_Å": {"Ir–Cu": 2.53, "Ni–Cu": 2.53, "Ni–Ge": 2.53}, "neighbours": {"Ni": "4 Cu at 2.53 Å, 4 Ge at 2.53 Å and 6 Ir at 2.93 Å", "Ir": "4 Cu at 2.53 Å, 4 Ge at 2.53 Å and 6 Ni at 2.93 Å", "Cu": "4 Ir at 2.53 Å, 4 Ni at 2.53 Å and 6 Ge at 2.93 Å", "Ge": "4 Ni at 2.53 Å, 4 Ir at 2.53 Å and 6 Cu at 2.93 Å"}, "lowest_mixture_of_other_formulas": [{"formula": "IrGe", "space_group": "Pnma", "share_of_atoms": 0.333, "formation_energy_eV_per_atom": -0.335, "structure_is_from": "the Materials Project"}, {"formula": "Ni3Ge", "space_group": "Pm-3m", "share_of_atoms": 0.333, "formation_energy_eV_per_atom": -0.244, "structure_is_from": "the Materials Project"}, {"formula": "Cu", "share_of_atoms": 0.25}, {"formula": "Ir", "share_of_atoms": 0.083}], "energy_above_that_mixture_meV_per_atom": 76}, "structure": {"cell": {"a": 5.851}, "sites": [["Ni", "4a", 0, 0, 0], ["Ir", "4b", 0.5, 0.5, 0.5], ["Cu", "4c", 0.25, 0.25, 0.25], ["Ge", "4d", 0.75, 0.75, 0.75]], "relaxed_in": "r²SCAN", "before_relaxation": {"source": "a calculated one from the Alexandria database", "space_group": "F-43m", "cell": {"a": 5.92}, "sites": [["Ni", "4a", 0, 0, 0], ["Ir", "4b", 0.5, 0.5, 0.5], ["Cu", "4c", 0.25, 0.25, 0.25], ["Ge", "4d", 0.75, 0.75, 0.75]]}}, "notes_on_the_results": {"notes": ["The formation energy is relative to ferromagnetic fcc Ni, fcc Ir, fcc Cu and diamond Ge.", "Weak moments appear on a coarse mesh of k-points, but not on the finest."]}, "run_times": {"relaxation_and_ground_state": ["The learned potential PET-OMat, first guess at the structure, which DFT may not use (4 atoms): 7 s on 4 vCPUs (Intel Xeon).", "r²SCAN single point, 7 runs: from 6 s (4 atoms, 6×6×6 k-mesh, spin-polarised) to 1.7 min (8 atoms, 432 k-points, spin-polarised, light settings) on 4 vCPUs (Intel Xeon), summing to 2.9 min.", "r²SCAN relaxation, 3 runs (4 atoms, 5 steps): from 18 s (16×16×16 k-mesh) to 24 s (9×9×9 k-mesh, spin-polarised) on 4 vCPUs (Intel Xeon), summing to 61 s.", "r²SCAN relaxation, 2 runs (4 atoms, 16×16×16 k-mesh, spin-polarised, 4 steps): 11 to 25 s each on 16 vCPUs (Intel Xeon).", "r²SCAN single point with band energies (4 atoms, 1,024 k-points, bands at 145 k-points): 16 s on 4 vCPUs (Intel Xeon).", "r²SCAN single point with density of states (4 atoms, 14×14×14 k-mesh): 8 s on 4 vCPUs (Intel Xeon).", "r²SCAN+SOC single point with density of states (4 atoms, 14×14×14 k-mesh): 11 s on 16 vCPUs (Intel Xeon).", "Together these used 30 vCPU-minutes."]}}